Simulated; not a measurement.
{"property": "formation energy and charge levels of a defect in a 2D semiconductor or insulator", "host": "monolayer SnSe (puckered)", "formula": "SnSe", "defect": "I on a site of Se", "symbol": "I_Se", "series": ["Atoms on a site of Se, in monolayer SnSe, with what is put in changing", "Monolayers with I on the site of an anion, with the host changing"], "method": "Plane-wave PAW DFT in our DFT code, on a free-standing monolayer that repeats only in its plane, with no symmetry and no vibrations. r²SCAN+rVV10 made 73 rough relaxations in a cell of 48 sites at one k-point, from different sites, remade bonds, random moves and net spins, and from the lowest neutral shapes among 120 relaxations in a learned potential. The search had no starts from the learned potential PET-MAD. In 3,051 other cases its starts gave a neutral form over 0.1 eV (4% of a typical gap) below the other first starts' in 1.0%, and such a form of another defect in 2.4%. That test covered only neutral states. r²SCAN+rVV10 relaxed the lowest few at each charge in the main cell of 100 sites at Γ, and HSE06, which has no dispersion here, relaxed the lowest few of those, and each charge's shape at the next. r²SCAN+rVV10 also tried HSE06's lowest. rev-vdW-DF2 relaxed only r²SCAN+rVV10's lowest, or failing that HSE06's. Each of these three functionals has its own lattice, which is held. Forces were brought under 0.025 eV/Å. The charges from −2 to +2 were tried. The screened hybrid is a single point on HSE06's structure. It is r²SCAN with a share of exact exchange that follows the sheet's calculated screening, from 7% at short range to 100% at long range. Spin–orbit coupling is only in the values that name it, which are single points with any moment along the normal. Each listed charge's lowest state in the main cell was tested by our DFT code's search for lower electronic states. A charged cell is corrected to a lone defect by our own form of the dielectric-slab correction (after Komsa and others, Phys. Rev. X 4, 031044), with r²SCAN+rVV10's static polarisabilities and the far atoms' potentials.", "lab_check_and_known_error": "This kind missed its lab check for levels, sites and ionisation energies, and passed it for the type of doping. The levels were measured by tunnelling in Mo and W dichalcogenides on substrates, while these sheets are free, and are themselves uncertain by 0.1 to 0.35 eV. With spin–orbit shifts added, HSE06's one-electron levels missed 21 measured depths by 0.30 eV on average (14% of the gap, against a mark of 10%), mostly by being shallower, and ordered 87% of clearly different pairs rightly. Its charge transition levels missed 12 by 0.29 eV (15%), the screened hybrid's by 0.27 (14%), and both ordered only 55% rightly. HSE06 had the measured type of doping in 24 of 26 cases, and the site, shape or spin in 10 of 14, some of them measured on thicker crystals, and two hosts' ionisation energies missed by 3% on average. Before doubtful measurements were set aside those were 25 of 29, 10 of 15 and, for three hosts, 6%. No formation energy was checked against a measurement. In r²SCAN+rVV10, and mostly in Mo and W dichalcogenides, a cell about twice as large moved formation energies and levels by 0.02 eV on average (under 1% of the mean energy or gap), though a shallow carrier's can move by 0.2. In that functional VASP repeated 49 formation energies to 0.02 eV on average (0.7% of their mean size), and 99 levels to under 0.01 eV (0.3% of the gap). In 59 cases from across this kind, a search with three times the starts found an HSE06 state that was over 0.1 eV lower (4% of a typical gap) at 10 of 195 charges, by up to 0.85 eV, though at none in a Mo or W dichalcogenide.", "definitions": "A defect counts as named while its guests stay near their sites and no other atom leaves its own by most of a bond. Other defects of the same atoms, such as swaps, weren't searched in full. Charge transition levels are thermodynamic, between the lowest shapes and spins found at each charge, and include the weakly screened energy of charging a sheet in vacuum. Of the band gaps, only the screened hybrid's and G₀W₀'s have that energy too, so a level just beyond another method's edge (a negative depth) can be inside a free sheet's gap. The screened hybrid's depths can be a few tenths of an eV too large, as its gap is mostly wider than G₀W₀'s and lacks spin–orbit coupling. A substrate or a dielectric would narrow the gap, and make donors and acceptors shallower. A carrier spreads over the cell if its mean weight on the outer half of the atoms is over 60% of that on all. A charge that is only such a carrier isn't counted, and a method that doesn't hold a charge has no value for its levels. A defect that is positive at mid-gap acts as a donor, and one that is negative as an acceptor, while a neutral one may still be a deep trap. There two charges are given where a level lies within 0.1 eV, and a neutral defect's spread carrier counts as given up. The screening length is 2π times the in-plane polarisability. One-electron levels are Kohn–Sham eigenvalues above that method's valence band, aligned by the far atoms with no charge correction. They're among the ten bands on either side of the last filled one, less those that spread over the cell. Without spin or spin–orbit coupling each holds two electrons. HSE06's solid reservoirs have r²SCAN+rVV10's cells, which are scaled to its own minimum unless they hold layers, chains or molecules. In a limit that is rich in one of the host's elements, the monolayer sets the other's, and no further compound is considered. A method in which the monolayer is unstable against its elements has no such limits. Heights count from the bent sheet, and nearest atoms are in Å from the defect's middle, with z along the normal. Moments are Hirshfeld's. A small v is a vacancy.", "notes": ["I_Se(0) ended with another shape in rev-vdW-DF2 than it started with.", "At the charge +2, r²SCAN+rVV10 didn't hold a further hole at the defect.", "In r²SCAN+rVV10 the level to the charge -2 lies well inside the conduction band, and isn't listed."], "host_values": {"lattice_constants_Å": {"HSE06": [4.196, 4.51], "r²SCAN+rVV10": [4.168, 4.492], "rev-vdW-DF2": [4.267, 4.393]}, "bonds_in_HSE06_Å": {"Sn–Se": [2.69, 2.82]}, "band_gap_eV": {"HSE06": 1.6, "screened hybrid": 2.19, "r²SCAN+rVV10": 1.39, "rev-vdW-DF2": 1.01, "r²SCAN+rVV10 with spin–orbit coupling": 1.3, "G₀W₀ from r²SCAN, on HSE06's structure": 2.22}, "valence_band_from_the_vacuum_eV": {"HSE06": -4.77, "screened hybrid": -5.08, "r²SCAN+rVV10": -4.65, "rev-vdW-DF2": -4.53, "r²SCAN+rVV10 with spin–orbit coupling": -4.64}, "static_screening_length_in_r²SCAN+rVV10_Å": 116.7, "carriers_trapped_by_the_perfect_sheet": {"about": "In the same cells and methods, the sheet with no defect was searched for a pair of holes or of electrons that traps itself, from joined atoms and broken bonds, and in HSE06 for a single carrier, from a few distortions. A positive depth means that they are lower trapped than in the band, and a negative one that the state is metastable. No barrier to trapping was calculated, and none of this was checked against a measurement.", "states": [{"carriers": "two electrons", "structure_in_HSE06": "Of the host's atoms, these have drawn together: Se–Sn from 3.37 to 2.87 Å, Se–Sn from 3.37 to 2.95 Å and Sn–Sn from 4.20 to 3.13 Å. Of the host's atoms, these have drawn apart: Se–Sn from 2.82 to 3.43 Å (×2). The sheet bends by 0.4 Å across the cell.", "transition": "(0/-2)", "below_the_conduction_band_eV": {"HSE06": -0.22, "screened hybrid": 0.1, "r²SCAN+rVV10": -0.31}}]}, "formation_energy_eV_per_formula_unit": {"HSE06": -0.79, "r²SCAN+rVV10": -0.65, "rev-vdW-DF2": -0.69}}, "formation_energy_when_neutral_eV": {"caution": "Some of these results are doubtful; see the notes after them.", "from solid I (Cmce) and solid Se (P3_121)": {"HSE06": 1.27, "r²SCAN+rVV10": 1.29, "rev-vdW-DF2": 1.01}, "on the two limits": "They are lower bounds, since a guest's own compounds with the host's elements may form first, which can raise them by several eV.", "Sn-rich, with I from solid I (Cmce)": {"HSE06": 0.48, "r²SCAN+rVV10": 0.64, "rev-vdW-DF2": 0.32}, "Se-rich, with I from solid I (Cmce)": {"HSE06": 1.27, "r²SCAN+rVV10": 1.29, "rev-vdW-DF2": 1.01}, "notes_on_the_results": {"caution": ["A carrier spreads over the cell, so this value depends on the cell's size."]}}, "charge_with_the_Fermi_level_at_mid_gap": {"HSE06": "+1", "screened hybrid": "+1", "r²SCAN+rVV10": "+1", "rev-vdW-DF2": "+1"}, "charges_stable_within_the_gap": {"HSE06": [1, -1], "screened hybrid": [1, -1]}, "charge_transition_levels": [{"transition": "(+1/0)", "caution": "Some of these results are doubtful; see the notes after them.", "from_the_vacuum_eV": {"HSE06": -3.44, "screened hybrid": -3.37, "r²SCAN+rVV10": -3.53, "rev-vdW-DF2": -3.7, "r²SCAN+rVV10 with spin–orbit coupling": -3.56}, "above_the_valence_band_eV": {"HSE06": 1.34, "screened hybrid": 1.71, "r²SCAN+rVV10": 1.12, "rev-vdW-DF2": 0.83, "r²SCAN+rVV10 with spin–orbit coupling": 1.08}, "below_the_conduction_band_eV": {"HSE06": 0.26, "screened hybrid": 0.48, "r²SCAN+rVV10": 0.27, "rev-vdW-DF2": 0.18, "r²SCAN+rVV10 with spin–orbit coupling": 0.22}, "notes_on_the_results": {"caution": ["A carrier spreads over the cell, so this is a shallow, band-like level whose depth is mostly set by the cell's size, above all in the screened hybrid. In r²SCAN+rVV10 it moves by +0.01 eV from Γ to the zone's boundary. In HSE06 the charge 0 is never the lowest (negative U)."]}}, {"transition": "(0/-1)", "caution": "Some of these results are doubtful; see the notes after them.", "from_the_vacuum_eV": {"HSE06": -3.74, "screened hybrid": -3.88, "r²SCAN+rVV10": -3.73, "rev-vdW-DF2": -3.77, "r²SCAN+rVV10 with spin–orbit coupling": -3.75}, "above_the_valence_band_eV": {"HSE06": 1.04, "screened hybrid": 1.2, "r²SCAN+rVV10": 0.92, "rev-vdW-DF2": 0.77, "r²SCAN+rVV10 with spin–orbit coupling": 0.9}, "below_the_conduction_band_eV": {"HSE06": 0.56, "screened hybrid": 0.99, "r²SCAN+rVV10": 0.47, "rev-vdW-DF2": 0.24, "r²SCAN+rVV10 with spin–orbit coupling": 0.4}, "notes_on_the_results": {"caution": ["A carrier spreads over the cell at one of the two charges, so this value depends on the cell's size. In r²SCAN+rVV10 it moves by -0.01 eV from Γ to the zone's boundary. In HSE06 the charge 0 is never the lowest (negative U)."]}}, {"transition": "(+1/-1)", "from_the_vacuum_eV": {"HSE06": -3.59, "screened hybrid": -3.63, "r²SCAN+rVV10": -3.63, "rev-vdW-DF2": -3.73, "r²SCAN+rVV10 with spin–orbit coupling": -3.66}, "above_the_valence_band_eV": {"HSE06": 1.19, "screened hybrid": 1.45, "r²SCAN+rVV10": 1.02, "rev-vdW-DF2": 0.8, "r²SCAN+rVV10 with spin–orbit coupling": 0.99}, "below_the_conduction_band_eV": {"HSE06": 0.41, "screened hybrid": 0.74, "r²SCAN+rVV10": 0.37, "rev-vdW-DF2": 0.21, "r²SCAN+rVV10 with spin–orbit coupling": 0.31}}], "agreement_of_the_methods": "HSE06, r²SCAN+rVV10 and rev-vdW-DF2 agree on the sign of the formation energy from the elements, and span 0.28 eV, or 22% of the largest. HSE06, screened hybrid, r²SCAN+rVV10 and rev-vdW-DF2 agree on its charge at mid-gap. From the vacuum, the 4 functionals' (+1/0) levels span 0.33 eV, or 21% of HSE06's gap. From the vacuum, the 4 functionals' (0/-1) levels span 0.15 eV, or 9% of HSE06's gap. From the vacuum, the 4 functionals' (+1/-1) levels span 0.14 eV, or 9% of HSE06's gap.", "states": [{"charge": 1, "method": "HSE06", "net_spin_μB": 0, "structure": "One I lies 0.35 Å outwards from a site of Se, with 3 Sn at 3.00 and 3.29 (×2) Å. Of the host's atoms, these have drawn together: Se–Sn from 3.37 to 2.95 Å (×2). The sheet bends by 0.2 Å across the cell.", "Bader_charges_e": ["I -0.52"], "one_electron_levels_in_the_gap_eV": {"HSE06": [], "r²SCAN+rVV10 with spin–orbit coupling": []}, "charge_correction_eV": 0.45, "nearest_atoms": ["I 0.00 0.00 1.74", "Sn 0.00 -0.44 -1.23", "Sn 2.44 2.20 1.60", "Sn -2.44 2.20 1.60", "Sn 2.17 -2.79 1.61", "Sn -2.17 -2.79 1.61", "Se 2.09 -2.24 -1.04", "Se -2.09 -2.24 -1.04", "Se 2.10 2.25 -1.06", "Se -2.10 2.25 -1.06"]}, {"charge": 0, "method": "HSE06", "net_spin_μB": 1, "structure": "One I lies 0.35 Å outwards from a site of Se, with 3 Sn at 2.99 and 3.30 (×2) Å. Of the host's atoms, these have drawn together: Se–Sn from 3.37 to 2.94 Å (×2).", "Bader_charges_e": ["I -0.53"], "electrons_spread_over_the_cell": 1, "one_electron_levels_in_the_gap_eV": {"HSE06": [], "r²SCAN+rVV10 with spin–orbit coupling": ["1.06: filled"]}, "nearest_atoms": ["I 0.00 0.00 1.71", "Sn -0.01 -0.40 -1.25", "Sn -2.42 2.24 1.56", "Sn 2.42 2.24 1.56", "Sn 2.17 -2.72 1.55", "Sn -2.17 -2.72 1.55", "Se 2.09 -2.19 -1.10", "Se -2.10 -2.20 -1.10", "Se -2.11 2.29 -1.09", "Se 2.11 2.29 -1.09"], "next_states_found": [{"higher_by_eV": {"HSE06": 0.03}, "net_spin_μB": 1, "structure": "One I lies 0.80 Å outwards from a site of Se, with 2 Sn at 3.14 Å. From it, that site's other neighbours are 1 Sn at 3.88 Å."}, {"higher_by_eV": {"HSE06": 0.04}, "net_spin_μB": 1, "structure": "One I lies 1.48 Å outwards and 0.35 Å sideways from a site of Se, with 2 Sn at 3.13 and 3.31 Å. From it, that site's other neighbours are 2 Sn at 3.45 and 3.97 Å. Around a taken site of Se, Sn–Sn has closed from 4.20 to 3.26 Å. The sheet bends by 0.3 Å across the cell."}]}, {"charge": -1, "method": "HSE06", "net_spin_μB": 0, "structure": "One I lies 2.03 Å outwards and 0.57 Å sideways from a site of Se, with 1 Sn at 3.00 Å. From it, that site's other neighbours are 2 Sn at 3.52 and 4.83 Å. Of the host's atoms, these have drawn together: Sn–Sn from 4.20 to 3.15 Å. The sheet bends by 0.4 Å across the cell.", "Bader_charges_e": ["I -0.60"], "one_electron_levels_in_the_gap_eV": {"HSE06": ["0.38: filled, 74% on Sn, 24% on Se"], "r²SCAN+rVV10 with spin–orbit coupling": ["0.41 (×2): filled"]}, "charge_correction_eV": 0.52, "nearest_atoms": ["I 0.28 -0.02 3.44", "Sn -1.95 1.24 1.02", "Sn -0.52 -0.32 -1.31", "Sn 2.15 1.96 2.20", "Sn -2.28 -2.32 1.03", "Se 1.66 2.06 -0.49", "Sn 1.82 -2.77 1.76", "Se 1.69 -2.12 -0.82", "Se -2.39 2.31 -1.50", "Se -4.44 -0.07 1.05"]}], "lowest_neutral_shapes_of_the_search": [{"method": "r²SCAN+rVV10, roughly, in the small cell", "above_the_lowest_eV": 0.0, "net_spin_μB": 1, "structure": "One I lies 0.73 Å outwards from a site of Se, with 2 Sn at 3.13 Å. From it, that site's other neighbours are 1 Sn at 3.80 Å."}, {"method": "r²SCAN+rVV10, roughly, in the small cell", "above_the_lowest_eV": 0.04, "net_spin_μB": 1, "structure": "One I lies 1.44 Å outwards and 0.29 Å sideways from a site of Se, with 3 Sn at 3.18, 3.30 and 3.43 Å. From it, that site's other neighbours are 1 Sn at 3.88 Å. Around a taken site of Se, Sn–Sn has closed from 4.23 to 3.25 Å. The sheet bends by 0.2 Å across the cell."}, {"method": "r²SCAN+rVV10, roughly, in the small cell", "above_the_lowest_eV": 0.08, "net_spin_μB": 1, "structure": "One I lies 1.32 Å outwards and 0.34 Å sideways from a site of Se, with 2 Sn at 3.08 and 3.13 Å. From it, that site's other neighbours are 1 Sn at 3.76 Å. The sheet bends by 0.2 Å across the cell."}, {"method": "r²SCAN+rVV10, roughly, in the small cell", "above_the_lowest_eV": 0.12, "net_spin_μB": 1, "structure": "One I lies 0.31 Å outwards and 0.11 Å sideways from a site of Se, with 2 Sn at 2.96 and 3.24 Å. From it, that site's other neighbours are 1 Sn at 3.58 Å. Of the host's atoms, these have drawn together: Se–Sn from 3.36 to 2.88 Å and Se–Sn from 3.36 to 2.95 Å."}], "run_times": ["r²SCAN+rVV10 single point in our DFT code (48 atoms): 23 s on 4 vCPUs (AMD EPYC).", "r²SCAN+rVV10 rough relaxations of the search, up to eight in turn, in our DFT code, 18 runs (48 atoms): 137 to 3,815 s each on 4 vCPUs (AMD EPYC 9755).", "relaxations with a learned potential, and not DFT (48 atoms): 6 s on one shared H100.", "r²SCAN+rVV10 single point in our DFT code, 5 runs (100 atoms): 43 to 237 s each on 16 vCPUs (AMD EPYC, AMD EPYC 9755).", "r²SCAN+rVV10 relaxation in our DFT code, 12 runs (100 atoms): 165 to 577 s each on 16 vCPUs (AMD EPYC 9755, Intel Xeon 6975P-C, Intel Xeon Platinum 8488C).", "HSE06 single point in our DFT code (100 atoms): 12 s on one H200.", "HSE06 relaxation in our DFT code, 6 runs (100 atoms): 14 to 27 s each on one H100.", "HSE06 search for a lower electronic state in our DFT code, 4 runs (100 atoms): 35 to 45 s each on one H100.", "r²SCAN+rVV10 search for a lower electronic state in our DFT code, 4 runs (100 atoms): 276 to 418 s each on 16 vCPUs (AMD EPYC 9755).", "screened hybrid single point in our DFT code (100 atoms): 36 s on one H200.", "screened hybrid single point with a search for a lower electronic state in our DFT code, 3 runs (100 atoms): 47 to 127 s each on one H100.", "rev-vdW-DF2 single point in our DFT code (100 atoms): 33 s on 16 vCPUs (AMD EPYC).", "rev-vdW-DF2 relaxation with a search for a lower electronic state in our DFT code, 3 runs (100 atoms): 205 to 716 s each on 16 vCPUs (AMD EPYC 9755).", "r²SCAN+rVV10 spin–orbit single point in our DFT code (100 atoms): 15 s on one H200.", "r²SCAN+rVV10 spin–orbit single point with a search for a lower electronic state in our DFT code, 3 runs (100 atoms): 14 to 40 s each on one H100."]}